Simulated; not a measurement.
{"formula": "LiInZrBr6", "space_group": "P-31c", "property": "band gap", "method": {"name": "HSE06, without phonons or spin–orbit coupling, but for the values that name the coupling", "program": "dft", "known_error": "In our tests on 31 oxides and halides of Zn, Cd, Ga, In, Ge, Sn or Sb, HSE06's gap was nearly always narrower than the measured one, by 0.55 eV on average."}, "values": {"band_gap_eV": 2.12, "gap_type": "indirect", "valence_top_at": "Γ", "conduction_bottom_at": "M", "least_direct_gap_eV": 2.33, "least_direct_gap_at": "Γ", "band_gap_with_spin_orbit_eV": 2.1}, "structure": {"cell": {"a": 6.94, "c": 13.577}, "sites": [["Li", "2c", "1/3", "2/3", 0.25], ["In", "2b", 0, 0, 0], ["Zr", "2d", "2/3", "1/3", 0.25], ["Br", "12i", 0.0082, 0.3777, 0.6368]], "relaxed_in": "r²SCAN+rVV10", "starting_structure": "a calculated one from the Alexandria database"}, "ground_state": {"method": "r²SCAN+rVV10", "program": "dft", "energy_above_hull_meV_per_atom": 36, "band_gap_eV": 1.57, "magnetic_order": "none"}, "notes_on_the_results": {"notes": ["The gap with spin–orbit coupling is HSE06's, less the 0.02 eV that the coupling takes from the gap in r²SCAN on this structure."]}, "run_times": {"this_property": ["HSE06 single point with band energies (18 atoms, 32 k-points, bands at 1 k-point): 33 s on 32 vCPUs (Intel Xeon).", "r²SCAN single point, 2 runs (18 atoms): 17 s (75 k-points) and 19 s (32 k-points) on 4 vCPUs (Intel Xeon).", "r²SCAN single point with band energies (18 atoms, 32 k-points, bands at 29 k-points): 15 s on 16 vCPUs (Intel Xeon).", "r²SCAN single point with band energies (18 atoms, 32 k-points, bands at 9 k-points): 25 s on 4 vCPUs (Intel Xeon).", "r²SCAN+SOC single point with band energies (18 atoms, 32 k-points, with a search for the band edges over many further k-points): 20 s on 16 vCPUs (Intel Xeon).", "Together these used 31 vCPU-minutes.", "Of these, the runs added for a study of the band edges with spin–orbit coupling (methods run: r²SCAN, r²SCAN+SOC) used 13 vCPU-minutes.", "A calculation may also rest on runs that weren't added for it."]}}